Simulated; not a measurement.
{"formula": "Ni2RuRh2", "space_group": "P-3m1", "property": "Bader charges", "method": {"name": "r²SCAN, with Bader's analysis of the density", "program": "our DFT code", "known_error": "In our tests on over 100 crystals, our DFT code's and VASP's mean charges of an element differed by 0.01 e in the median, and by about 0.3 e at most, in perchlorates, where our DFT code's match a calculation with all the electrons."}, "notes": ["A Bader charge is not an oxidation state: in a salt it's usually smaller, and in an alloy it also counts how the atoms share the space.", "Our own script averages the atoms' charges, and gives any maximum of the density on a bond between two like atoms of a non-metal or metalloid to those atoms.", "Electrons between the atoms, as in an electride, count as an atom's unless the density has a maximum there.", "The remaining notes are on the crystal's structure and ground state.", "r²SCAN can give a metal moments that are too large, or that the real one lacks, and can choose the wrong order."], "structure": {"cell": {"a": 2.638, "c": 10.491}, "sites": [["Ni", "2d", "1/3", "2/3", 0.4082], ["Ru", "1a", 0, 0, 0], ["Rh", "2d", "1/3", "2/3", 0.7927]], "relaxed_in": "r²SCAN", "starting_structure": "a calculated one from the Alexandria database"}, "values": {"mean_charges_e": {"Ni": 0.07, "Ru": 0.14, "Rh": -0.13}, "mean_basin_volumes_Å3": {"Ni": 11.4, "Ru": 13.0, "Rh": 13.7}}, "ground_state": {"method": "r²SCAN", "program": "our DFT code", "energy_above_hull_meV_per_atom": 98, "magnetic_order": "antiferromagnetic"}, "run_times": {"this_property": ["Our DFT code, r²SCAN single point with Bader charges (10 atoms, 900 k-points, spin-polarised): 18 s on 16 vCPUs (AMD EPYC)."]}}